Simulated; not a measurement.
{"formula": "NbIrSn", "space_group": "F-43m", "property": "Seebeck coefficient against doping and temperature", "of": {"carriers": "electrons"}, "method": {"name": "Boltzmann equation at a constant relaxation time, on r²SCAN's bands with spin–orbit coupling", "program": "The DFT code and BoltzTraP2 26.3.1", "known_error": "In our tests on 18 doped crystals with gaps under 1 eV in r²SCAN, it missed 76 measured coefficients by 24 μV/K in the median, and nine in ten by under 100."}, "notes": ["BoltzTraP2 interpolated the bands from 150 k-points that symmetry leaves distinct, and misses further points near the edges by about 1 meV.", "In an intermetallic compound of a transition metal, HSE06 can make the gap far too wide.", "Each mass is that of one parabolic band with as many electrons and the same conductivity or Seebeck coefficient. Those are of the electrons alone, and count the undoped crystal's own among them.", "While one sign of carrier conducts, the coefficient depends on how the relaxation time changes with energy, and not on its length. The second set of values has scattering in proportion to the density of states, which in doped crystals missed measurements by more, nearly always falling short, and sometimes had the wrong sign.", "Doping only moves the Fermi level in the static crystal's bands, which is crude at 10²¹ per cm³. Phonon drag and polarons are left out, and whether the crystal can be so doped or so heated isn't calculated.", "The remaining notes are on the crystal's structure and ground state.", "In an intermetallic compound, boride, carbide or silicide of a transition metal, the gap in r²SCAN can be too wide as well as too narrow."], "caution": "Some of these results are doubtful; see the notes after them.", "structure": {"cell": {"a": 6.202}, "sites": [["Nb", "4a", 0, 0, 0], ["Ir", "4c", 0.25, 0.25, 0.25], ["Sn", "4b", 0.5, 0.5, 0.5]], "relaxed_in": "r²SCAN", "starting_structure": "a calculated one from the Alexandria database"}, "values": {"net_doping_per_cm3": [1e+18, 1e+19, 1e+20, 1e+21], "seebeck_coefficient_microvolt_per_K": {"300 K": [-435, -242, -88, -28], "600 K": [-530, -335, -156, -58], "900 K": [-338, -387, -211, -91]}, "seebeck_coefficient_with_scattering_by_density_of_states_microvolt_per_K": {"300 K": [-378, -190, -50, -1], "600 K": [-469, -274, -100, -1], "900 K": [-450, -324, -141, -9]}, "conductivity_over_relaxation_time_1e18_per_ohm_m_s": {"300 K": [0.099, 0.98, 8.8, 57], "600 K": [0.089, 0.88, 8.2, 55], "900 K": [0.18, 0.8, 7.4, 51]}, "undoped_seebeck_coefficient_microvolt_per_K": {"600 K": -337, "900 K": -212}, "undoped_seebeck_coefficient_with_scattering_by_density_of_states_microvolt_per_K": {"600 K": -686, "900 K": -464}, "undoped_conductivity_over_relaxation_time_1e18_per_ohm_m_s": {"600 K": 0.0053, "900 K": 0.14}, "undoped_carriers_of_each_sign_per_cm3": {"600 K": 4.4e+16, "900 K": 1.3e+18}, "fermi_level_above_the_conduction_band_bottom_eV": {"300 K": [-0.07, 0.0, 0.11, 0.41], "600 K": [-0.19, -0.07, 0.08, 0.39], "900 K": [-0.29, -0.16, 0.04, 0.36]}, "conductivity_mass_in_electron_masses": {"300 K": [0.28, 0.29, 0.32, 0.5], "600 K": [0.32, 0.32, 0.35, 0.51], "900 K": [0.36, 0.36, 0.38, 0.55]}, "seebeck_mass_in_electron_masses": {"300 K": [0.63, 0.64, 0.67, 0.92], "600 K": [0.67, 0.67, 0.7, 0.98], "900 K": [0.73, 0.73, 0.76, 1.1]}, "highest_power_factor_over_relaxation_time_1e10_W_per_m_K2_s": {"300 K": 7.4, "600 K": 20, "900 K": 42}, "doping_at_that_power_factor_per_cm3": {"300 K": 4e+19, "600 K": 1e+20, "900 K": 1e+21}, "seebeck_coefficient_at_that_power_factor_microvolt_per_K": {"300 K": -136, "600 K": -135, "900 K": -91}, "with_a_coefficient_of_at_least_100_microvolt_per_K": {"highest_power_factor_over_relaxation_time_1e10_W_per_m_K2_s": {"900 K": 41}, "doping_at_that_power_factor_per_cm3": {"900 K": 7e+20}, "seebeck_coefficient_at_that_power_factor_microvolt_per_K": {"900 K": -101}}, "gap_of_these_bands_eV": 0.82}, "ground_state": {"method": "r²SCAN", "program": "dft", "energy_above_hull_meV_per_atom": 0, "magnetic_order": "none"}, "notes_on_the_results": {"notes": ["The undoped crystal's own electrons and holes change the coefficient by 10 μV/K or more up to 10¹⁸ per cm³ at 900 K, and the second set's often at heavier doping and lower temperature too. Those values hang on the gap, and on giving electrons and holes the same relaxation time. HSE06 gives these bands a gap of 1.24 eV.", "The bands have a gap of 0.82 eV, against a gap of 0.87 eV without spin–orbit coupling.", "Within 0.3 eV of their bottom, the conduction bands have minima at X (3 valleys). Valleys with a barrier of under 15 meV between them count as one.", "The undoped values hang on the gap, and the coefficient above all on the assumption that electrons and holes have the same relaxation time. At 600 K they hold only for a perfect crystal, since a real one's defects can outnumber so few carriers. At 300 K the gap is too wide for the sums to give them.", "The highest power factor is sought among the dopings of 10¹⁷ to 10²¹ per cm³ that give the coefficient the carriers' own sign, and leave the Fermi level within 0.5 eV of the gap. At 900 K it is still rising at one of those limits. At 900 K its coefficient is under 100 μV/K in size, so the carriers' own conduction of heat would leave a poor thermoelectric."]}, "run_times": {"this_property": ["r²SCAN+SOC single point with band energies, 3 runs (3 atoms, 7×7×7 k-mesh): from 14 s (bands at 35 k-points) to 27 s (bands at 115 k-points) on 4 vCPUs (Intel Xeon), summing to 56 s.", "BoltzTraP2, band interpolation and Boltzmann transport (3 atoms, 10 bands, 150 irreducible k-points): 11 s on 4 vCPUs (AMD EPYC).", "BoltzTraP2, band interpolation and search for valleys (3 atoms, 10 bands, 150 irreducible k-points): 6 s on 4 vCPUs (AMD EPYC).", "Together these used 4.9 vCPU-minutes."]}}